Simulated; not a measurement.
{"formula": "BaCu4S3", "space_group": "Cmcm", "property": "point defect", "of": {"defect": "P on S's site", "site": ["S", "4c", 0, 0.9422, 0.25]}, "method": {"name": "r²SCAN supercell at one k-point, searched from several starting structures in PBEsol, corrected for its size, and set against HSE06's band edges", "program": "VASP 6.6.1, with our DFT code for the band edges and the permittivity, and pydefect 0.10.1 for the correction", "known_error": "Twenty-four acceptors' levels were 0.26 eV from measured ones on average, and mostly too deep; formation energies were 0.5 eV off for Schottky and Frenkel pairs, nearly all in halides, and a like calculation of neutral oxygen vacancies was 0.8 eV off."}, "notes": ["Only the nearest neighbours are listed, so longer bonds may be left out.", "The remaining notes are on the crystal's structure and ground state.", "r²SCAN puts Cu's and Ag's filled d levels too high, so such a compound's gap is typically 0.6 to 1.1 eV too narrow, and can close."], "caution": "Some of these results are doubtful; see the notes after them.", "values": {"host_band_gap_eV": 0.88, "stable_charges": [0, -1], "transition_levels": [{"charges": "0/-1", "above_valence_band_eV": 0.01, "below_conduction_band_eV": 0.87, "kind": "shallow acceptor"}], "formation_energy_with_fermi_level_at_valence_band_top_eV": {"0": 1.14, "-1": 1.16}, "formation_energy_with_fermi_level_in_mid_gap_eV": 0.72, "growth_for_these_energies": {"favours_the_defect": "most", "chemical_potentials_from_elements_at_0_K_eV": {"P": -0.56, "S": -0.73}, "in_equilibrium_with": ["the phases into which the crystal would decompose, in its place", "elemental Cu", "solid BaCu₃S₃ from Alexandria", "solid BaCu₂S₂ from our own calculations", "solid Ba₂P₂S₆ from the Materials Project"]}}, "structure": {"cell": {"a": 3.93, "b": 14.476, "c": 10.099}, "sites": [["Ba", "4c", 0, 0.2544, 0.25], ["Cu", "8f", 0, 0.092, 0.5218], ["Cu", "8f", 0, 0.5026, 0.1267], ["S", "4c", 0, 0.9422, 0.25], ["S", "8f", 0, 0.3504, 0.5513]], "relaxed_in": "r²SCAN", "starting_structure": "a measured one from the Crystallography Open Database"}, "ground_state": {"method": "r²SCAN", "program": "our DFT code", "energy_above_hull_meV_per_atom": 9, "magnetic_order": "none"}, "notes_on_the_results": {"notes": ["The perfect crystal gains by a distortion that a defect or a carrier set off in another calculation, so it is probably unstable at 0 K, and these numbers are for the undistorted form.", "Charges from +1 to −1 were calculated, in a supercell of 80 atoms whose images lie 10.1 Å apart. There, at one mean-value k-point, away from Γ, VASP relaxed nine defect structures with PBEsol, and then, with r²SCAN, the best at each charge that the defect held. A relaxation stops, often at its first step in the second functional, once it is predicted to gain under 4 meV more in the first or 8 meV in the second, and that gain is counted. One that runs out of steps may have up to 50 meV left. The size correction (after Kumagai and Oba) uses a static permittivity of 14 to 29 by axis, from our DFT code's perturbation theory with r²SCAN. That functional gives this crystal a direct gap of only 0.46 eV, so the permittivity is a rough one, from a coarse k-mesh that avoids the points of high symmetry. Of two sites it is on the one that is lowest at a charge of −1, by 0.54 eV in PBEsol. Its other charges were started only there, and on another site its levels may differ.", "Aligned by the mean electrostatic potential, HSE06's valence-band top lies 0.63 eV below r²SCAN's, and its conduction-band bottom 0.08 eV above r²SCAN's, whose gap is 0.18 eV with the supercell's settings. Unless it is said below, a deep level stays put while those edges move, so its depth changes by that edge's shift.", "The level (0/−1) is shallow: no deeper state of its hole was found by a search that began in PBEsol, and a hydrogen-like model with a calculated band mass of 0.47 free-electron masses binds it by roughly 0.015 eV.", "At a charge of −1, it has 6 Cu at 2.31 to 2.36 Å and 2 Ba at 3.32 Å, where S had 6 Cu at 2.36 to 2.48 Å and 2 Ba at 3.35 Å.", "These energies put the crystal 9 meV per atom above its competing phases of other formulas, which is within the functional's error, so it is taken as level with them, which narrows the chemical potentials' range or fixes them."]}, "run_times": {"this_property": ["Our DFT code, r²SCAN single point (16 atoms, 48 k-points): 18 s on 4 vCPUs (AMD EPYC).", "Our DFT code, HSE06 single point with band energies (16 atoms, 81 k-points, bands at 1 k-point): 3.9 min on 16 vCPUs (AMD EPYC).", "Our DFT code, HSE06 single point (16 atoms, 81 k-points): 3.2 min on 16 vCPUs (AMD EPYC).", "Our DFT code, r²SCAN single point with band energies (16 atoms, 81 k-points, bands at 4 k-points): 20 s on 4 vCPUs (AMD EPYC).", "Our DFT code, r²SCAN DFPT permittivity and Born charges with their ground state (16 atoms, 48 k-points): 6.2 min on 16 vCPUs (AMD EPYC).", "Our DFT code, r²SCAN DFPT Γ-point phonons with their ground state (16 atoms, 48 k-points): 50 min on 16 vCPUs (AMD EPYC).", "pydefect, finite-size charge corrections, 8 runs: 2 to 3 s each on 4 vCPUs, summing to 18 s.", "Its runs, timed or not, include those on the perfect crystal, and any on an element, but not those behind its hull of competing phases."]}}